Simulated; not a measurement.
{"formula": "AgNbO3", "space_group": "Pbcm", "property": "an insulator's optical gap, which is its quasiparticle gap less the exciton's binding", "method": {"name": "G₀W₀ with the Bethe–Salpeter equation, starting from the crystal as relaxed in r²SCAN", "program": "dft", "as_run": ["Optical gap by G₀W₀ and the Bethe–Salpeter equation, in the DFT code, from r²SCAN's states on its structure from r²SCAN. Spin–orbit coupling, phonons and the ions' screening are left out."], "by_quantity": ["optical gap: G₀W₀ and the Bethe–Salpeter equation, for the lowest exciton, which may be dark or indirect"], "in_general": "The lowest singlet exciton's binding energy is taken off G₀W₀'s gap from r²SCAN. Spin–orbit coupling, phonons and the ions' screening are left out. The result missed 45 measured optical gaps above 3 eV by 0.4 eV on average, against HSE06's 0.8. It averaged 0.3 eV too low above 5 eV. Those tests extrapolated the basis, where this calculation takes the DFT code's correction for it, and their errors needn't hold where compact d or f levels form a band edge. The DFT code calculates the quasiparticle levels and solves the equation. Our own scripts extrapolate both in k-points, apply the DFT code's correction for the incomplete basis, subtract the binding from the gap, and use the Wannier–Mott formula for an exciton that is too wide.", "caveats": ["No parameter was fitted to measurement, but r²SCAN is G₀W₀'s usual start here because it came nearest to measured gaps in tests, which may have included this crystal."]}, "notes": ["Optical gap by G₀W₀ and the Bethe–Salpeter equation, in the DFT code, from r²SCAN's states on its structure from r²SCAN. Spin–orbit coupling, phonons and the ions' screening are left out."], "caution": "Some of these results are doubtful; see the notes after them.", "values": {"optical_gap_by_G₀W₀_and_the_Bethe–Salpeter_equation_in_eV": 3.28, "energy_of_the_lowest_direct_exciton_by_G₀W₀_and_the_Bethe–Salpeter_equation_in_eV": 3.33, "excess_of_the_least_direct_gap_over_the_band_gap_by_G₀W₀_before_the_exciton_in_eV": 0.04, "binding_energy_of_the_exciton_that_the_optical_gap_counts_in_eV": 0.27, "band_gap_by_G₀W₀_before_the_exciton_in_eV": 3.55, "is_found_to_have_a_dark_or_weak_lowest_exciton_with_no_bright_line_within_0.4_eV_(counted_as_no_if_its_brightness_isn't_calculated)": false}, "structure": {"cell": {"a": 5.575, "b": 5.639, "c": 15.579}, "sites": [["Ag", "4c", 0.2414, 0.25, 0], ["Ag", "4d", 0.2377, 0.2201, 0.25], ["Nb", "8e", 0.2565, 0.7182, 0.125], ["O", "4c", 0.8088, 0.25, 0], ["O", "4d", 0.3052, 0.7714, 0.25], ["O", "8e", 0.0415, 0.034, 0.6398], ["O", "8e", 0.461, 0.0413, 0.1102]], "relaxed_in": "r²SCAN", "starting_structure": "a measured one from the Crystallography Open Database"}, "notes_on_the_results": {"notes": ["Band gap by G₀W₀: 3.55 eV, indirect, from Γ to the zone-boundary point k = (0.5, 0.5, 0). The least direct gap is 3.60 eV, at Γ. Other k-points, in another valley or along a flat band, lie so near an edge in energy that whether the gap is direct is too close to tell. Taken at face value, the valence band is 0.04 eV lower at a point near k = (0, 0.25, 0) than at Γ, and the conduction band is 0.02 eV higher at a point near k = (0.32, 0.32, 0) than at the zone-boundary point k = (0.5, 0.5, 0). In r²SCAN the valence-band top lies elsewhere, at a point near k = (0.45, 0.15, 0). G₀W₀ puts the band there 0.06 eV below its own top. Here k is in the reciprocal axes of the conventional cell.", "On r²SCAN's bands, all moved by one shift, the equation binds the lowest singlet exciton by 0.26 eV below the least direct gap, with an electronic permittivity of 5.76 in the random-phase approximation, after numerical corrections to the 0.28 and 0.27 eV that meshes of 32 and 50 k-points give. On G₀W₀'s own levels, by a run on a coarse mesh, that becomes 0.27 eV.", "The lowest singlet is dark, with an oscillator strength under 0.0001 per nm³. It sets the optical gap all the same, since it can still absorb a little, by itself or with a phonon. The first bright line lies about 137 meV above it.", "Optical gap: 3.28 eV, with a numerical error of about 0.25 eV. That error's share from the basis isn't measured for this crystal, but is taken as 40% of G₀W₀'s correction for it, and at least 0.25 eV. The binding energy is taken off the band gap, which lies a little under the least direct one. Even the finer mesh leaves the exciton little room along one direction, so the binding may be too strong by more than the numerical error allows for.", "The compact d levels of Ag converge very slowly with the basis in GW, so where they form a band edge, the gap rests on the DFT code's correction for that basis, and may be off by a few tenths of an eV."], "on_the_method": {"caveats": ["The binding energy is taken off the band gap, which lies a little under the least direct one. Even the finer mesh leaves the exciton little room along one direction, so the binding may be too strong by more than the numerical error allows for.", "The compact d levels of Ag converge very slowly with the basis in GW, so where they form a band edge, the gap rests on the DFT code's correction for that basis, and may be off by a few tenths of an eV."], "uncertainty_of_the_calculation": {"optical gap": "0.25 eV"}}}, "run_times": {"this_calculation": ["G₀W₀@r²SCAN quasiparticle energies with their ground state (40 atoms, 4 k-points, 1,312 bands, 100 eV screening cutoff): 26 s on 16 vCPUs (AMD EPYC).", "G₀W₀@r²SCAN quasiparticle energies with their ground state (40 atoms, 16 k-points, 1,312 bands, 100 eV screening cutoff): 2.2 min on 60 vCPUs (AMD EPYC).", "G₀W₀@r²SCAN quasiparticle energies without the basis correction, with their ground state (40 atoms, 16 k-points, 1,312 bands, 100 eV screening cutoff): 1.8 min on 16 vCPUs (Intel Xeon).", "G₀W₀@r²SCAN quasiparticle energies with the basis correction, with their ground state (40 atoms, 16 k-points, 929 bands, 100 eV screening cutoff): 2.2 min on 16 vCPUs (Intel Xeon).", "r²SCAN single point with band energies (40 atoms, 18 k-points, bands at 6 k-points): 29 s on 4 vCPUs (AMD EPYC).", "r²SCAN single point with band energies, 3 runs (40 atoms, 100 k-points): from 13 s (bands at 1 k-point) to 22 s (bands at 53 k-points) on 16 vCPUs (AMD EPYC), summing to 48 s.", "r²SCAN DFPT permittivity and Born charges with their ground state (40 atoms, 50 k-points, 144-point k-mesh for the field's response in a reduced basis): 13 min on 16 vCPUs (AMD EPYC).", "BSE@r²SCAN singlet and triplet excitons with their ground state and RPA screening, 4 runs (40 atoms, 40 valence and 11 conduction bands, 393 empty bands in the screening, 50 eV screening cutoff): from 3.7 min (12 k-points) to 24 min (50 k-points) on 16 vCPUs, summing to 46 min.", "BSE@r²SCAN singlet and triplet excitons with their ground state and RPA screening (40 atoms, 12 k-points, 99 valence and 38 conduction bands, 1,283 empty bands in the screening, 110 eV screening cutoff): 12 min on 32 vCPUs (AMD EPYC).", "BSE@G₀W₀@r²SCAN singlet exciton with its quasiparticle energies and ground state (40 atoms, 32 k-points, 40 valence and 11 conduction bands, 1,112 empty bands in the screening, 100 eV screening cutoff): 2.0 h on 16 vCPUs (AMD EPYC).", "Together these used 58 vCPU-hours."]}}